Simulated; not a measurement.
{"formula": "RbNi(CO3)2", "space_group": "C2/c", "property": "plasma frequency and Fermi velocity", "method": {"name": "r²SCAN+U (U = 2.4 eV on Ni)", "program": "The DFT code and BoltzTraP2 26.3.1", "known_error": "In our tests on 28 metals, its plasma frequencies missed the measured ones by 13% in the median and were mostly too high, most of all in the magnets Fe and FeSn, at 1.7 and 2.6 times the measured."}, "notes": ["BoltzTraP2 interpolated the bands from 664 irreducible k-points. The sums over the Fermi surface are at 300 K, without spin–orbit coupling. The plasma frequency is Drude's, unscreened. All electrons are taken to have one mean free path λ, which isn't calculated. Correlations that make electrons heavier are left out.", "These figures depend on the U, and this method can leave a real Mott insulator metallic.", "These are the figures of the magnetic order that is given, and can change much with that order.", "The remaining notes are on the crystal's structure and ground state.", "r²SCAN+U can choose the wrong magnetic order, or give one to a crystal that really has none."], "caution": "The crystal's structure or ground state is in some doubt; see the notes after the results.", "values": {"plasma_frequency_eV": 0.59, "rms_fermi_velocity_1e5_m_per_s": 0.59, "resistivity_times_mean_free_path_1e-16_ohm_m2": 103, "lowest_plasma_frequency_eV": 0.29, "highest_plasma_frequency_eV": 0.71, "resistivity_times_mean_free_path_along_best_axis_1e-16_ohm_m2": 71.9, "resistivity_times_mean_free_path_along_worst_axis_1e-16_ohm_m2": 207}, "structure": {"cell": {"a": 8.431, "b": 9.283, "c": 6.935, "beta": 111.89}, "sites": [["Rb", "4e", 0, 0.1011, 0.25], ["Ni", "4e", 0, 0.6546, 0.25], ["C", "8f", 0.1995, 0.3924, 0.2041], ["O", "8f", 0.0705, 0.3404, 0.0586], ["O", "8f", 0.1573, 0.1732, 0.7235], ["O", "8f", 0.1911, 0.4878, 0.7923]], "relaxed_in": "r²SCAN+U (U = 2.4 eV on Ni)", "starting_structure": "a calculated one from the Alexandria database"}, "ground_state": {"method": "r²SCAN+U", "program": "dft", "energy_above_hull_meV_per_atom": 88, "magnetic_order": "antiferromagnetic", "kind_of_order_is_decided_in_this_method": false}, "notes_on_the_results": {"notes": ["The plasma frequency is 0.71 eV along a, 0.68 along b and 0.29 normal to the ab plane, with a root mean square of 0.59. On their own k-mesh, these sums have 0.48 states per eV and atom at the Fermi level.", "The resistivity times λ is 71.9 × 10⁻¹⁶ Ω m² at 5° from a, 96.1 along b and 207 at 5° from the normal to the ab plane, with a harmonic mean of 103.", "The remaining notes are on the crystal's structure and ground state.", "The magnetic order is undecided, since the lowest states are too close to rank with confidence.", "The crystal comes out as a metal with its U, which suits insulators: a U favours moments, and an order of charges or orbitals that would open a gap can be missed."]}, "run_times": {"this_property": ["r²SCAN+U single point with band energies, 5 runs (20 atoms, 336 k-points, spin-polarised): from 92 s (bands at 93 k-points) to 5.8 min (bands at 664 k-points) on 16 vCPUs, summing to 16 min.", "BoltzTraP2, band interpolation and Boltzmann transport, 3 runs (20 atoms, 4 bands): from 3 s (93 irreducible k-points) to 4 s (664 irreducible k-points) on 4 vCPUs (AMD EPYC), summing to 10 s.", "Together these used 4.2 vCPU-hours."]}}